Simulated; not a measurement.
{"formula": "TaO", "space_group": "Pm-3m", "property": "phonon spectrum", "method": {"name": "harmonic phonons by finite displacements in r²SCAN", "program": "The DFT code for the forces and phonopy 4.13 for the interpolation, with our own scripts for the force constants and sums", "known_error": "In our tests on crystals that r²SCAN makes metals without moments, the entropy at 298 K was typically 2% from the measured one and at worst 13% too low (13 crystals), the highest optical frequency at Γ, without any longitudinal shift, typically 4% and at worst 14% (14), and the zone's boundary wasn't tested."}, "notes": ["The force constants are from frozen waves at 5 distinct wavevectors, on a superlattice that is at least 11 Å across.", "The electrons are smeared by 0.15 eV, which weakens any anomaly that comes from the Fermi surface.", "The sums over the modes are given whether or not the crystal survives to each temperature, and leave out anharmonicity, thermal expansion and the electrons' part.", "The k-points can move a metal's low modes far: in our tests a denser mesh raised one by half in one metal, and made a large imaginary one real in another.", "An instability that the Fermi surface causes between the calculated wavevectors could be missed, as could a weak one to a uniform strain.", "The Debye temperature is that of a Debye spectrum with the same mean frequency, and can lie far from the usual one, which rests on the sound waves.", "The dispersion's lines are in the reciprocal axes of the conventional cell, and run from Γ up to the wave that doubles the primitive cell. A point with * is interpolated, which is least sure for the lowest branches, and can make a real mode imaginary.", "The values leave out spin–orbit coupling."], "caution": "Some of these results are doubtful; see the notes after them.", "values": {"has_imaginary_modes": false, "highest_frequency_cm-1": 643, "optical_frequencies_at_gamma_cm-1": [93, 93, 93, 138, 138, 138, 299, 299, 299, 496, 496, 496, 519, 519, 519], "frequencies_at_zone_boundary_cm-1": {"X": [88, 88, 114, 114, 122, 122, 144, 182, 185, 282, 311, 311, 512, 512, 514, 514, 602, 605], "M": [115, 115, 124, 124, 148, 152, 182, 182, 208, 282, 310, 349, 513, 513, 597, 598, 598, 643], "R": [119, 119, 119, 126, 141, 141, 214, 214, 214, 270, 270, 380, 582, 582, 582, 633, 633, 633]}, "dispersion_cm-1": {"(ζ, 0, 0)": {"ζ = 0": [0, 0, 0, 93, 93, 93, 138, 138, 138, 299, 299, 299, 496, 496, 496, 519, 519, 519], "ζ = 1/8*": [36, 36, 62, 97, 97, 111, 136, 136, 146, 297, 301, 301, 498, 498, 513, 518, 518, 532], "ζ = 1/4*": [66, 66, 104, 104, 106, 132, 132, 147, 164, 291, 305, 305, 503, 503, 518, 518, 551, 564], "ζ = 3/8*": [85, 85, 108, 108, 127, 127, 134, 174, 179, 285, 310, 310, 508, 508, 516, 516, 588, 594], "ζ = 1/2": [88, 88, 114, 114, 122, 122, 144, 182, 185, 282, 311, 311, 512, 512, 514, 514, 602, 605]}, "(ζ, ζ, 0)": {"ζ = 0": [0, 0, 0, 93, 93, 93, 138, 138, 138, 299, 299, 299, 496, 496, 496, 519, 519, 519], "ζ = 1/8*": [50, 53, 84, 102, 109, 118, 134, 142, 147, 293, 303, 305, 500, 513, 517, 518, 531, 534], "ζ = 1/4*": [89, 91, 122, 125, 126, 141, 149, 154, 172, 283, 309, 323, 508, 517, 551, 558, 560, 576], "ζ = 3/8*": [109, 115, 124, 128, 142, 142, 174, 174, 199, 281, 310, 341, 512, 514, 584, 588, 588, 623], "ζ = 1/2": [115, 115, 124, 124, 148, 152, 182, 182, 208, 282, 310, 349, 513, 513, 597, 598, 598, 643]}, "(ζ, ζ, ζ)": {"ζ = 0": [0, 0, 0, 93, 93, 93, 138, 138, 138, 299, 299, 299, 496, 496, 496, 519, 519, 519], "ζ = 1/8*": [63, 63, 99, 109, 120, 120, 137, 145, 145, 295, 295, 314, 514, 514, 521, 529, 535, 535], "ζ = 1/4": [104, 104, 123, 133, 143, 143, 172, 173, 173, 288, 288, 347, 550, 550, 553, 573, 575, 575], "ζ = 3/8*": [120, 120, 124, 129, 142, 142, 202, 202, 205, 278, 278, 373, 574, 575, 575, 616, 616, 617], "ζ = 1/2": [119, 119, 119, 126, 141, 141, 214, 214, 214, 270, 270, 380, 582, 582, 582, 633, 633, 633]}}, "density_of_states": {"bin_width_cm-1": 40, "percent_of_modes": [0, 1, 12, 24, 11, 2, 2, 10, 3, 1, 0, 0, 6, 11, 10, 6, 0]}, "mean_frequency_cm-1": 307, "mean_frequency_by_element_cm-1": {"Ta": 145, "O": 469}, "debye_temperature_of_the_mean_frequency_K": 590, "widest_gap_cm-1": 116, "branch_groups": [{"branches": 9, "range_cm-1": [0, 214], "kinetic_energy_percent": {"Ta": 98}}, {"branches": 3, "range_cm-1": [270, 380], "kinetic_energy_percent": {"O": 98}}, {"branches": 6, "range_cm-1": [496, 643], "kinetic_energy_percent": {"O": 98}}], "zero_point_energy_meV_per_atom": 57.2, "vibrational_free_energy_meV_per_atom": {"50 K": 57, "100 K": 55, "200 K": 43, "298 K": 23, "600 K": -76, "1000 K": -264}, "vibrational_entropy_J_per_K_mol_atoms": {"50 K": 1.5, "100 K": 6.5, "200 K": 15.8, "298 K": 23.2, "600 K": 38.7, "1000 K": 50.9}, "isochoric_heat_capacity_J_per_K_mol_atoms": {"50 K": 4.2, "100 K": 10.2, "200 K": 16.8, "298 K": 20.1, "600 K": 23.5, "1000 K": 24.4}, "isochoric_specific_heat_at_298_K_J_per_g_K": 0.204, "mean_on_site_force_constant_N_per_m": {"Ta": 262, "O": 224}, "rms_displacement_along_one_axis_at_298_K_Å": {"Ta": 0.051, "O": 0.064}, "rms_displacement_along_one_axis_at_0_K_Å": {"Ta": 0.027, "O": 0.051}}, "structure": {"cell": {"a": 4.208}, "sites": [["Ta", "3c", 0, 0.5, 0.5], ["O", "3d", 0.5, 0, 0]], "relaxed_in": "r²SCAN", "starting_structure": "a calculated one from the Alexandria database"}, "ground_state": {"method": "r²SCAN", "program": "dft", "energy_above_hull_meV_per_atom": 23, "magnetic_order": "none"}, "notes_on_the_results": {"notes": ["The zone's boundary is listed only where a wave doubles the cell. The softest mode there has 95% of its kinetic energy on Ta, and moves the atoms mostly across the wavevector. O moves furthest.", "It's calculated as a metal, without LO–TO splitting, so if the real crystal has a gap, the top of each band of modes may be too low."]}, "run_times": {"this_property": ["r²SCAN single point, 13 runs: from 4 s (6 atoms, 12×12×12 k-mesh) to 6.0 min (24 atoms, 432 k-points) on 4 vCPUs, summing to 30 min.", "phonopy, phonon spectrum and thermal properties from given force constants (6 atoms): 1 s on 4 vCPUs (Intel Xeon).", "phonopy, phonon density of states from given force constants (6 atoms): 1 s on 4 vCPUs (AMD EPYC).", "phonopy, phonon dispersion from given force constants (6 atoms): 1 s on 4 vCPUs (Intel Xeon).", "Together these used 2.0 vCPU-hours."]}}